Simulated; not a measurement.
{"formula": "SrZr0.75Sn0.25O3", "space_group": "Pnma", "property": "random alloy", "of": {"alloy": "SrZr1-xSnxO3", "x": 0.25}, "method": {"name": "r²SCAN on a special quasirandom cell of 120 atoms, at 0 K and without the entropy of mixing; the gap is HSE06's without spin–orbit coupling, self-consistent on one k-point, plus what a dense mesh adds in the end members, and with degenerate band edges averaged", "program": "The DFT code, and icet 4.0 for the arrangement", "known_error": "In our tests on seven alloys with a gap and no moments, whose interaction parameters were between 0 and 0.25 eV, those lay 0.03 eV from measured or fitted values on average, usually above."}, "notes": ["In our tests two codes' mixing energies differed by up to 1.3 meV per atom, which here would be 0.03 eV in the interaction parameter.", "The distances are means over each shared site's 6 nearest atoms."], "structure": {"cell": {"a": 5.811, "b": 8.18, "c": 5.777}, "sites": [["Sr", "4c", 0.0287, 0.25, 0.4937], [{"Zr": 0.75, "Sn": 0.25}, "4a", 0, 0, 0], ["O", "4c", 0.4833, 0.25, 0.5716], ["O", "8d", 0.2163, 0.5377, 0.7161]], "relaxed_in": "r²SCAN", "starting_structure": "one between the relaxed SrZrO3 and SrSnO3, both begun in the structure of SrZrO3, which is a measured one from the Crystallography Open Database"}, "values": {"band_gap_eV": null, "end_members_gaps_in_this_structure_eV": {"SrZrO3": 5.31, "SrSnO3": 3.53}, "mixing_energy_meV_per_atom": -5.5, "interaction_parameter_eV_per_shared_site": -0.146, "formation_energy_eV_per_atom": -3.32, "density_g_per_cm3": 5.65, "volume_Å3_per_atom": 13.73, "volume_above_vegards_law_percent": 0.0, "mean_nearest_neighbour_distances_Å": {"Zr–O": 2.1, "Sn–O": 2.07}}, "ground_state": {"method": "r²SCAN", "program": "dft", "energy_above_hull_meV_per_atom": 2}, "notes_on_the_results": {"notes": ["Its gap in HSE06 has no value. Taken as they stand, this cell's levels give 5.58 eV, but that is 0.7 eV above the line between the end members' gaps, and so small a cell probably lacks the clusters that would narrow it. The rise could instead come from a band edge that is a different state in each end member.", "Among measured and predicted phases the hull is of SrZrO3 (Pnma) and Sr2ZrSnO6 (P2_1/c), and lies 7 meV per atom below the end members in this structure, from which the mixing energy is taken.", "The structure is the supercell's average, in SrZrO3's symmetry, and the atoms lie up to 0.06 Å from its sites. A learned potential took the relaxation's first steps, and DFT finished it.", "The formation energy is relative to fcc Sr (ferromagnetic in r²SCAN, unlike the real metal; the moments lower that metal by about 8 meV per Sr atom), grey Sn, ω-Zr (lower in r²SCAN than its usual form) and O₂ molecules."]}, "run_times": {"this_property": ["r²SCAN single point, 2 runs (20 atoms): 14 s (150 k-points) and 18 s (36 k-points, spin-polarised) on 4 vCPUs.", "r²SCAN relaxation (20 atoms, 36 k-points, 4 steps): 3 s on one H100 GPU.", "r²SCAN single point with band energies, 6 runs: from 15 s (20 atoms, 36 k-points, bands at 7 k-points) to 2.1 min (120 atoms, 1 k-point, bands at 4 k-points) on 4 vCPUs, summing to 3.6 min.", "The learned potential PET-MAD, first guess at the structure, which DFT may not use (20 atoms): 13 s on 4 vCPUs (AMD EPYC).", "r²SCAN single point, 4 runs (20 atoms): from 21 s (48 k-points) to 30 s (150 k-points) on 4 vCPUs (Intel Xeon), summing to 96 s.", "r²SCAN relaxation (20 atoms, 36 k-points, 4 steps): 20 s on 4 vCPUs (Intel Xeon).", "r²SCAN relaxation (120 atoms, 2×2×2 k-mesh, 5 steps): 57 s on 16 vCPUs (AMD EPYC).", "r²SCAN single point with band energies (20 atoms, 36 k-points, bands at 72 k-points): 12 s on 16 vCPUs (Intel Xeon).", "r²SCAN single point with band energies (20 atoms, 36 k-points, bands at 18 k-points): 19 s on 4 vCPUs (Intel Xeon).", "The learned potential PET-MAD, relaxations of the shaken end members, with the choice of their supercell (120 atoms): 60 s on 4 vCPUs (AMD EPYC).", "HSE06 single point with band energies, 4 runs (20 atoms, bands at 3 k-points): from 21 s (24 k-points) to 1.7 min (32 k-points) on 16 vCPUs (Intel Xeon), summing to 4.1 min.", "icet and the learned potential PET-MAD, search for a special quasirandom structure, and its relaxation to start DFT from (120 atoms): 68 s on 4 vCPUs (AMD EPYC).", "r²SCAN+SOC single point with band energies, 2 runs (20 atoms, 6 k-points, bands at 3 k-points): 48 to 52 s each on 4 vCPUs (Intel Xeon).", "HSE06 single point with unfolded bands, 2 runs (120 atoms, 1 k-point): 18 min (bands at 1 k-point) and 21 min (bands at 2 k-points) on 16 vCPUs.", "Together these used 12 vCPU-hours and 3 s of an H100.", "Its runs, timed or not, include those on its pure end members."]}}